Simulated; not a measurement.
{"formula": "Ti3N2S", "space_group": "P6_3/mmc", "property": "orbital make-up of the electronic states", "method": {"name": "r²SCAN, with Löwdin's projections of the states", "program": "our DFT code", "known_error": "In our tests on 61 crystals, our DFT code and VASP agreed within 0.05 eV on a centre and 1 point on a share nine times in ten, but another choice of orbitals often changes a share by 10 to 60% of itself, and typically moves a centre by 0.1 eV, or by 0.3 for an early metal's d and 0.7 for a metal's p."}, "notes": ["Our DFT code projects the states on free atoms' orbitals, made orthogonal by Löwdin's method, and our own script averages over energy, so counts and shares are approximate.", "A shell's centre is the mean energy of the middle 80% of its filled states, over all its element's atoms, and its marks are the means around their 10% and 90% points. Its count includes its share of the bonds, so a formally empty shell has one too.", "What a shell has below the lowest energy that is counted, as in the 2s bands of N, O and F, is left out, so its count can be short.", "Energies are from the Fermi level, and states are counted down to −12 eV. A shell may have gaps between its marks, so its centre is a mean and needn't be a level. Weight in a distant band can pull a mark far out, and the centre too.", "Densities of states are of both spins, and are converged to about 5%, except beside narrow peaks and in dips. Those at the Fermi level are averaged over about 0.1 eV, so beside a steep edge they take in its tail.", "The rest of the states lies in shells that aren't named, such as most elements' outer s, or in no orbital, as between the atoms. Most metals' empty p shells aren't projected on, so their neighbours' counts and shares take in part of that weight."], "structure": {"cell": {"a": 3.08, "c": 16.216}, "sites": [["Ti", "2a", 0, 0, 0], ["Ti", "4f", "1/3", "2/3", 0.1452], ["N", "4f", "1/3", "2/3", 0.5738], ["S", "2b", 0, 0, 0.25]], "relaxed_in": "r²SCAN", "starting_structure": "a calculated one from the Open Quantum Materials Database"}, "values": {"filled_shells": {"Ti 3d": {"electrons_per_atom": 2.6, "centre_eV": -3.4, "lower_mark_eV": -6.6, "upper_mark_eV": -0.3}, "N 2p": {"electrons_per_atom": 4.2, "centre_eV": -5.44, "lower_mark_eV": -7.0, "upper_mark_eV": -4.0}, "S 3p": {"electrons_per_atom": 4.6, "centre_eV": -5.59, "lower_mark_eV": -7.7, "upper_mark_eV": -3.1}}, "states_at_the_fermi_level_per_eV_per_atom": 0.33, "mean_states_per_eV_per_atom_in_ranges_from_the_fermi_level": {"−1.5 to 0 eV": 0.35, "−0.3 to 0 eV": 0.52, "0 to 0.3 eV": 0.35, "0 to 1.5 eV": 0.71}, "shares_at_the_fermi_level_percent": {"Ti 3d": 85, "N 2p": 8, "S 3p": 4, "the rest": 4}, "states_at_the_fermi_level_per_eV_per_atom_of_its_element": {"Ti 3d": 0.56, "N 2p": 0.074, "S 3p": 0.07}}, "ground_state": {"method": "r²SCAN", "program": "our DFT code", "energy_above_hull_meV_per_atom": 77, "magnetic_order": "none"}, "notes_on_the_results": {"notes": ["Within 1.5 eV of the Fermi level the density of states, per eV and atom and averaged over about 0.1 eV, is highest (1.21) at the upper end of that range. Within 1.5 eV of the Fermi level it is lowest (0.18) at the lower end of that range."]}, "run_times": {"this_property": ["Our DFT code, r²SCAN single point with density of states (12 atoms, 507 k-points, 2,304-point k-mesh for the density of states): 10 s on 16 vCPUs (AMD EPYC)."]}}